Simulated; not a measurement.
{"formula": "La4Ni3FeO12", "space_group": "P-1", "property": "Bader charges", "method": {"name": "r²SCAN+U (U = 2.4 eV on Ni and 2.5 eV on Fe), with Bader's analysis of the density", "program": "our DFT code", "known_error": "In our tests on over 100 crystals, our DFT code's and VASP's mean charges of an element differed by 0.01 e in the median, and by about 0.3 e at most, in perchlorates, where our DFT code's match a calculation with all the electrons."}, "notes": ["A Bader charge is not an oxidation state: in a salt it's usually smaller, and in an alloy it also counts how the atoms share the space.", "Our own script averages the atoms' charges, and gives any maximum of the density on a bond between two like atoms of a non-metal or metalloid to those atoms.", "Electrons between the atoms, as in an electride, count as an atom's unless the density has a maximum there.", "The remaining notes are on the crystal's structure and ground state.", "r²SCAN+U can choose the wrong magnetic order, or give one to a crystal that really has none."], "caution": "The crystal's structure or ground state is in some doubt; see the notes after the results.", "structure": {"cell": {"a": 5.432, "b": 5.429, "c": 9.495, "alpha": 90.89, "beta": 106.21, "gamma": 118.99}, "sites": [["La", "2i", 0.245, 0.1208, 0.3689], ["La", "2i", 0.2538, 0.6271, 0.8807], ["Ni", "1a", 0, 0, 0], ["Ni", "2i", 0.4982, 0.748, 0.2506], ["Fe", "1g", 0, 0.5, 0.5], ["O", "2i", 0.1888, 0.5967, 0.3473], ["O", "2i", 0.1983, 0.1059, 0.8488], ["O", "2i", 0.2423, 0.3991, 0.0988], ["O", "2i", 0.245, 0.9016, 0.5953], ["O", "2i", 0.3081, 0.934, 0.1251], ["O", "2i", 0.3066, 0.4337, 0.6223]], "relaxed_in": "r²SCAN+U (U = 2.4 eV on Ni and 2.5 eV on Fe)", "starting_structure": "a calculated one from the Materials Project"}, "values": {"mean_charges_e": {"La": 2.16, "Ni": 1.42, "Fe": 1.94, "O": -1.24}, "mean_basin_volumes_Å3": {"La": 17.1, "Ni": 7.3, "Fe": 6.7, "O": 11.2}}, "ground_state": {"method": "r²SCAN+U", "program": "our DFT code", "energy_above_hull_meV_per_atom": 2, "magnetic_order": "ferromagnetic"}, "notes_on_the_results": {"notes": ["The remaining notes are on the crystal's structure and ground state.", "The crystal comes out as a metal with its U, which suits insulators: a U favours moments, and an order of charges or orbitals that would open a gap can be missed."]}, "run_times": {"this_property": ["Our DFT code, r²SCAN+U single point with Bader charges (20 atoms, 450 k-points, spin-polarised): 2.9 min on 16 vCPUs (AMD EPYC)."]}}